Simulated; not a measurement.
{"series": "the dangling bonds of one stack, in a stack of Al₂O₃/SiO₂ on Si(001)", "what_changes": "its site", "about": "These values are gathered from the members' own records, and the series may have further members that aren't given here. A pair of members is compared in the methods that have both. The methods disagree on it if two put it in opposite orders, each by more than any stated margin, and it's otherwise too close to tell if one is within that margin. Signs are counted likewise. A percentage is null where the mean size is within the margin. Agreement between methods doesn't show that they're right.", "quantities": [{"quantity": "the level +1/0, in eV over the valence edge of Si", "methods_and_checks": ["Plane-wave PAW DFT, with waves that fade out about a cutoff of 510 eV and end at 561, the one k-point (¼, ¼, ¼) and 0.01 eV of Gaussian smearing. The meta-GGA r²SCAN and the screened hybrid HSE06 each relaxed all the atoms, at a fixed lattice. Each cell is a periodic stack of 200 to 350 atoms or so, and a charge's images are corrected for in a model of layered dielectrics. Each charge has the lowest form that a search found near that site with the charge kept at the defect. Where a level lies outside the stack's gap, one of its charges is only metastable, and may lie several eV over a form that gives its carrier to the bands. A layer's band edges are calculated apart, in the same functional on a k-mesh, and lined up by the potential at its inner atoms. They are the bulk material's, and lack a thin layer's confinement, though a monolayer's are those of the lone sheet. A crystal's have r²SCAN's shift from spin–orbit coupling, which nothing else has, and a glass's lie in the tails of its bands. Against 10 measured levels of dangling bonds at Si and SiC under SiO₂, HSE06 was 0.58 eV off on average (28% of the gap). That failed our check, as it did no better between like cases than predicting no change. On Si its +1/0 levels were on average 0.31 eV too low (28%), and its 0/−1 levels 0.13 eV too high (12%). On SiC those of a C adatom over a second-layer C, which may not be the measured centre, were 2.01 eV too high (62%). Against 46 measured levels of main-group defects in bulk crystals, placed in the middle of such stacks' channels, HSE06 gave a value for 43, and was 0.13 eV off on average (7% of the gap). That missed our marks, but beat predicting no change between like cases. Against 24 measured levels of transition metals placed likewise, HSE06 was 0.18 eV off on average (13% of the gap). That passed our check. Against 9 measured levels in insulators, which are less surely assigned, HSE06 gave a value for 7, and was 0.54 eV off on average (8% of the insulator's calculated gap), mostly too low. That missed our marks, but beat predicting no change between like cases. Against 36 measured valence offsets at insulators, HSE06 was 0.73 eV off on average (36% of their size), mostly too low. That missed our marks, but beat predicting no change between like cases. HSE06's isotropic hyperfine couplings were a median of 22% from 9 measured ones. That missed our marks, but beat predicting no change between like cases."], "members": [{"member": "a dangling bond on Si, backed by three Si, 0.5 Å into the Si from interface 1, the upper (001) face of Si under SiO₂ (at H102)", "HSE06": -0.16, "HISS": -0.07, "TASK": -0.42}, {"member": "a dangling bond on Si, backed by three Si, 0.7 Å into the Si from interface 4, the lower (001) face of Si under SiO₂ (at H112)", "HSE06": -0.02, "HISS": 0.08, "TASK": -0.32, "r²SCAN": -0.23}, {"member": "a dangling bond on Si, backed by two Si and one O, 0.5 Å into the Si from interface 4, the lower (001) face of Si under SiO₂ (at H118)", "HSE06": 0.43, "HISS": 0.55, "TASK": 0.13, "r²SCAN": 0.14}, {"member": "a dangling bond on Si, backed by two Si and one O, 0.6 Å into the Si from interface 1, the upper (001) face of Si under SiO₂ (at H104)", "HSE06": 0.21, "HISS": 0.32, "TASK": -0.15, "r²SCAN": -0.08}], "agreement": {"margin": 0.05, "HISS against HSE06": {"on_each_member's_sign": {"agree": 3, "disagree": 0, "too_close_to_tell": 1}, "on_each_pair's_order": {"agree": 6, "disagree": 0}, "mean_difference": 0.105, "mean_absolute_difference_as_percent_of_the_mean_size": 51.2, "mean_absolute_difference_in_changes_between_members_as_percent_of_their_mean_size": 5.0}, "TASK against HSE06": {"on_each_member's_sign": {"agree": 2, "disagree": 1, "too_close_to_tell": 1}, "on_each_pair's_order": {"agree": 6, "disagree": 0}, "mean_difference": -0.305, "mean_absolute_difference_as_percent_of_the_mean_size": 148.8, "mean_absolute_difference_in_changes_between_members_as_percent_of_their_mean_size": 15.0}, "r²SCAN against HSE06": {"on_each_member's_sign": {"agree": 1, "disagree": 1, "too_close_to_tell": 1}, "on_each_pair's_order": {"agree": 3, "disagree": 0}, "mean_difference": -0.263, "mean_absolute_difference_as_percent_of_the_mean_size": 119.7, "mean_absolute_difference_in_changes_between_members_as_percent_of_their_mean_size": 17.8}}}, {"quantity": "the level 0/−1, in eV over the valence edge of Si", "methods_and_checks": ["Plane-wave PAW DFT, with waves that fade out about a cutoff of 510 eV and end at 561, the one k-point (¼, ¼, ¼) and 0.01 eV of Gaussian smearing. The meta-GGA r²SCAN and the screened hybrid HSE06 each relaxed all the atoms, at a fixed lattice. Each cell is a periodic stack of 200 to 350 atoms or so, and a charge's images are corrected for in a model of layered dielectrics. Each charge has the lowest form that a search found near that site with the charge kept at the defect. Where a level lies outside the stack's gap, one of its charges is only metastable, and may lie several eV over a form that gives its carrier to the bands. A layer's band edges are calculated apart, in the same functional on a k-mesh, and lined up by the potential at its inner atoms. They are the bulk material's, and lack a thin layer's confinement, though a monolayer's are those of the lone sheet. A crystal's have r²SCAN's shift from spin–orbit coupling, which nothing else has, and a glass's lie in the tails of its bands. Against 10 measured levels of dangling bonds at Si and SiC under SiO₂, HSE06 was 0.58 eV off on average (28% of the gap). That failed our check, as it did no better between like cases than predicting no change. On Si its +1/0 levels were on average 0.31 eV too low (28%), and its 0/−1 levels 0.13 eV too high (12%). On SiC those of a C adatom over a second-layer C, which may not be the measured centre, were 2.01 eV too high (62%). Against 46 measured levels of main-group defects in bulk crystals, placed in the middle of such stacks' channels, HSE06 gave a value for 43, and was 0.13 eV off on average (7% of the gap). That missed our marks, but beat predicting no change between like cases. Against 24 measured levels of transition metals placed likewise, HSE06 was 0.18 eV off on average (13% of the gap). That passed our check. Against 9 measured levels in insulators, which are less surely assigned, HSE06 gave a value for 7, and was 0.54 eV off on average (8% of the insulator's calculated gap), mostly too low. That missed our marks, but beat predicting no change between like cases. Against 36 measured valence offsets at insulators, HSE06 was 0.73 eV off on average (36% of their size), mostly too low. That missed our marks, but beat predicting no change between like cases. HSE06's isotropic hyperfine couplings were a median of 22% from 9 measured ones. That missed our marks, but beat predicting no change between like cases."], "members": [{"member": "a dangling bond on Si, backed by three Si, 0.5 Å into the Si from interface 1, the upper (001) face of Si under SiO₂ (at H102)", "HSE06": 0.79, "HISS": 1.14, "TASK": 0.5, "r²SCAN": 0.55}, {"member": "a dangling bond on Si, backed by three Si, 0.7 Å into the Si from interface 4, the lower (001) face of Si under SiO₂ (at H112)", "HSE06": 0.87, "HISS": 1.22, "TASK": 0.7, "r²SCAN": 0.62}, {"member": "a dangling bond on Si, backed by two Si and one O, 0.5 Å into the Si from interface 4, the lower (001) face of Si under SiO₂ (at H118)", "HSE06": 1.29, "HISS": 1.67, "TASK": 1.13, "r²SCAN": 1.03}, {"member": "a dangling bond on Si, backed by two Si and one O, 0.6 Å into the Si from interface 1, the upper (001) face of Si under SiO₂ (at H104)", "HSE06": 1.13, "HISS": 1.48, "TASK": 0.96, "r²SCAN": 0.87}], "agreement": {"margin": 0.05, "HISS against HSE06": {"on_each_member's_sign": {"agree": 4, "disagree": 0}, "on_each_pair's_order": {"agree": 6, "disagree": 0}, "mean_difference": 0.357, "mean_absolute_difference_as_percent_of_the_mean_size": 35.0, "mean_absolute_difference_in_changes_between_members_as_percent_of_their_mean_size": 5.1}, "TASK against HSE06": {"on_each_member's_sign": {"agree": 4, "disagree": 0}, "on_each_pair's_order": {"agree": 6, "disagree": 0}, "mean_difference": -0.198, "mean_absolute_difference_as_percent_of_the_mean_size": 19.4, "mean_absolute_difference_in_changes_between_members_as_percent_of_their_mean_size": 22.2}, "r²SCAN against HSE06": {"on_each_member's_sign": {"agree": 4, "disagree": 0}, "on_each_pair's_order": {"agree": 6, "disagree": 0}, "mean_difference": -0.252, "mean_absolute_difference_as_percent_of_the_mean_size": 24.8, "mean_absolute_difference_in_changes_between_members_as_percent_of_their_mean_size": 4.0}}}, {"quantity": "the formation energy of charge +1, in eV, from the site with its H, with atoms exchanged with their elements and the Fermi level at the valence edge of Si", "methods_and_checks": ["Plane-wave PAW DFT, with waves that fade out about a cutoff of 510 eV and end at 561, the one k-point (¼, ¼, ¼) and 0.01 eV of Gaussian smearing. The meta-GGA r²SCAN and the screened hybrid HSE06 each relaxed all the atoms, at a fixed lattice. Each cell is a periodic stack of 200 to 350 atoms or so, and a charge's images are corrected for in a model of layered dielectrics. Each charge has the lowest form that a search found near that site with the charge kept at the defect. Where a level lies outside the stack's gap, one of its charges is only metastable, and may lie several eV over a form that gives its carrier to the bands. A layer's band edges are calculated apart, in the same functional on a k-mesh, and lined up by the potential at its inner atoms. They are the bulk material's, and lack a thin layer's confinement, though a monolayer's are those of the lone sheet. A crystal's have r²SCAN's shift from spin–orbit coupling, which nothing else has, and a glass's lie in the tails of its bands. Against 10 measured levels of dangling bonds at Si and SiC under SiO₂, HSE06 was 0.58 eV off on average (28% of the gap). That failed our check, as it did no better between like cases than predicting no change. On Si its +1/0 levels were on average 0.31 eV too low (28%), and its 0/−1 levels 0.13 eV too high (12%). On SiC those of a C adatom over a second-layer C, which may not be the measured centre, were 2.01 eV too high (62%). Against 46 measured levels of main-group defects in bulk crystals, placed in the middle of such stacks' channels, HSE06 gave a value for 43, and was 0.13 eV off on average (7% of the gap). That missed our marks, but beat predicting no change between like cases. Against 24 measured levels of transition metals placed likewise, HSE06 was 0.18 eV off on average (13% of the gap). That passed our check. Against 9 measured levels in insulators, which are less surely assigned, HSE06 gave a value for 7, and was 0.54 eV off on average (8% of the insulator's calculated gap), mostly too low. That missed our marks, but beat predicting no change between like cases. Against 36 measured valence offsets at insulators, HSE06 was 0.73 eV off on average (36% of their size), mostly too low. That missed our marks, but beat predicting no change between like cases. HSE06's isotropic hyperfine couplings were a median of 22% from 9 measured ones. That missed our marks, but beat predicting no change between like cases."], "members": [{"member": "a dangling bond on Si, backed by three Si, 0.5 Å into the Si from interface 1, the upper (001) face of Si under SiO₂ (at H102)", "HSE06": 1.35, "HISS": 1.32}, {"member": "a dangling bond on Si, backed by three Si, 0.7 Å into the Si from interface 4, the lower (001) face of Si under SiO₂ (at H112)", "HSE06": 1.12, "HISS": 1.1, "r²SCAN": 1.27}, {"member": "a dangling bond on Si, backed by two Si and one O, 0.5 Å into the Si from interface 4, the lower (001) face of Si under SiO₂ (at H118)", "HSE06": 0.84, "HISS": 0.8, "r²SCAN": 1.07}, {"member": "a dangling bond on Si, backed by two Si and one O, 0.6 Å into the Si from interface 1, the upper (001) face of Si under SiO₂ (at H104)", "HSE06": 1.15, "HISS": 1.12, "r²SCAN": 1.39}], "agreement": {"margin": 0.05, "all methods": {"on_each_member's_sign": {"agree": 4, "disagree": 0}, "on_each_pair's_order": {"agree": 5, "disagree": 0, "too_close_to_tell": 1}}, "HISS against HSE06": {"on_each_member's_sign": {"agree": 4, "disagree": 0}, "on_each_pair's_order": {"agree": 5, "disagree": 0, "too_close_to_tell": 1}, "mean_difference": -0.03, "mean_absolute_difference_as_percent_of_the_mean_size": 2.7, "mean_absolute_difference_in_changes_between_members_as_percent_of_their_mean_size": 3.8}, "r²SCAN against HSE06": {"on_each_member's_sign": {"agree": 3, "disagree": 0}, "on_each_pair's_order": {"agree": 2, "disagree": 0, "too_close_to_tell": 1}, "mean_difference": 0.207, "mean_absolute_difference_as_percent_of_the_mean_size": 19.9, "mean_absolute_difference_in_changes_between_members_as_percent_of_their_mean_size": 29.0}}}, {"quantity": "the formation energy of charge 0, in eV, from the site with its H, with atoms exchanged with their elements", "methods_and_checks": ["Plane-wave PAW DFT, with waves that fade out about a cutoff of 510 eV and end at 561, the one k-point (¼, ¼, ¼) and 0.01 eV of Gaussian smearing. The meta-GGA r²SCAN and the screened hybrid HSE06 each relaxed all the atoms, at a fixed lattice. Each cell is a periodic stack of 200 to 350 atoms or so, and a charge's images are corrected for in a model of layered dielectrics. Each charge has the lowest form that a search found near that site with the charge kept at the defect. Where a level lies outside the stack's gap, one of its charges is only metastable, and may lie several eV over a form that gives its carrier to the bands. A layer's band edges are calculated apart, in the same functional on a k-mesh, and lined up by the potential at its inner atoms. They are the bulk material's, and lack a thin layer's confinement, though a monolayer's are those of the lone sheet. A crystal's have r²SCAN's shift from spin–orbit coupling, which nothing else has, and a glass's lie in the tails of its bands. Against 10 measured levels of dangling bonds at Si and SiC under SiO₂, HSE06 was 0.58 eV off on average (28% of the gap). That failed our check, as it did no better between like cases than predicting no change. On Si its +1/0 levels were on average 0.31 eV too low (28%), and its 0/−1 levels 0.13 eV too high (12%). On SiC those of a C adatom over a second-layer C, which may not be the measured centre, were 2.01 eV too high (62%). Against 46 measured levels of main-group defects in bulk crystals, placed in the middle of such stacks' channels, HSE06 gave a value for 43, and was 0.13 eV off on average (7% of the gap). That missed our marks, but beat predicting no change between like cases. Against 24 measured levels of transition metals placed likewise, HSE06 was 0.18 eV off on average (13% of the gap). That passed our check. Against 9 measured levels in insulators, which are less surely assigned, HSE06 gave a value for 7, and was 0.54 eV off on average (8% of the insulator's calculated gap), mostly too low. That missed our marks, but beat predicting no change between like cases. Against 36 measured valence offsets at insulators, HSE06 was 0.73 eV off on average (36% of their size), mostly too low. That missed our marks, but beat predicting no change between like cases. HSE06's isotropic hyperfine couplings were a median of 22% from 9 measured ones. That missed our marks, but beat predicting no change between like cases."], "members": [{"member": "a dangling bond on Si, backed by three Si, 0.5 Å into the Si from interface 1, the upper (001) face of Si under SiO₂ (at H102)", "HSE06": 1.19, "HISS": 1.25, "r²SCAN": 1.13}, {"member": "a dangling bond on Si, backed by three Si, 0.7 Å into the Si from interface 4, the lower (001) face of Si under SiO₂ (at H112)", "HSE06": 1.11, "HISS": 1.18, "r²SCAN": 1.04}, {"member": "a dangling bond on Si, backed by two Si and one O, 0.5 Å into the Si from interface 4, the lower (001) face of Si under SiO₂ (at H118)", "HSE06": 1.27, "HISS": 1.35, "r²SCAN": 1.21}, {"member": "a dangling bond on Si, backed by two Si and one O, 0.6 Å into the Si from interface 1, the upper (001) face of Si under SiO₂ (at H104)", "HSE06": 1.36, "HISS": 1.44, "r²SCAN": 1.32}], "agreement": {"margin": 0.05, "all methods": {"on_each_member's_sign": {"agree": 4, "disagree": 0}, "on_each_pair's_order": {"agree": 6, "disagree": 0}}, "HISS against HSE06": {"on_each_member's_sign": {"agree": 4, "disagree": 0}, "on_each_pair's_order": {"agree": 6, "disagree": 0}, "mean_difference": 0.0725, "mean_absolute_difference_as_percent_of_the_mean_size": 5.9, "mean_absolute_difference_in_changes_between_members_as_percent_of_their_mean_size": 8.4}, "r²SCAN against HSE06": {"on_each_member's_sign": {"agree": 4, "disagree": 0}, "on_each_pair's_order": {"agree": 6, "disagree": 0}, "mean_difference": -0.0575, "mean_absolute_difference_as_percent_of_the_mean_size": 4.7, "mean_absolute_difference_in_changes_between_members_as_percent_of_their_mean_size": 10.8}}}, {"quantity": "the formation energy of charge −1, in eV, from the site with its H, with atoms exchanged with their elements and the Fermi level at the valence edge of Si", "methods_and_checks": ["Plane-wave PAW DFT, with waves that fade out about a cutoff of 510 eV and end at 561, the one k-point (¼, ¼, ¼) and 0.01 eV of Gaussian smearing. The meta-GGA r²SCAN and the screened hybrid HSE06 each relaxed all the atoms, at a fixed lattice. Each cell is a periodic stack of 200 to 350 atoms or so, and a charge's images are corrected for in a model of layered dielectrics. Each charge has the lowest form that a search found near that site with the charge kept at the defect. Where a level lies outside the stack's gap, one of its charges is only metastable, and may lie several eV over a form that gives its carrier to the bands. A layer's band edges are calculated apart, in the same functional on a k-mesh, and lined up by the potential at its inner atoms. They are the bulk material's, and lack a thin layer's confinement, though a monolayer's are those of the lone sheet. A crystal's have r²SCAN's shift from spin–orbit coupling, which nothing else has, and a glass's lie in the tails of its bands. Against 10 measured levels of dangling bonds at Si and SiC under SiO₂, HSE06 was 0.58 eV off on average (28% of the gap). That failed our check, as it did no better between like cases than predicting no change. On Si its +1/0 levels were on average 0.31 eV too low (28%), and its 0/−1 levels 0.13 eV too high (12%). On SiC those of a C adatom over a second-layer C, which may not be the measured centre, were 2.01 eV too high (62%). Against 46 measured levels of main-group defects in bulk crystals, placed in the middle of such stacks' channels, HSE06 gave a value for 43, and was 0.13 eV off on average (7% of the gap). That missed our marks, but beat predicting no change between like cases. Against 24 measured levels of transition metals placed likewise, HSE06 was 0.18 eV off on average (13% of the gap). That passed our check. Against 9 measured levels in insulators, which are less surely assigned, HSE06 gave a value for 7, and was 0.54 eV off on average (8% of the insulator's calculated gap), mostly too low. That missed our marks, but beat predicting no change between like cases. Against 36 measured valence offsets at insulators, HSE06 was 0.73 eV off on average (36% of their size), mostly too low. That missed our marks, but beat predicting no change between like cases. HSE06's isotropic hyperfine couplings were a median of 22% from 9 measured ones. That missed our marks, but beat predicting no change between like cases."], "members": [{"member": "a dangling bond on Si, backed by three Si, 0.5 Å into the Si from interface 1, the upper (001) face of Si under SiO₂ (at H102)", "HSE06": 1.98, "HISS": 2.39, "r²SCAN": 1.68}, {"member": "a dangling bond on Si, backed by three Si, 0.7 Å into the Si from interface 4, the lower (001) face of Si under SiO₂ (at H112)", "HSE06": 1.98, "HISS": 2.4, "r²SCAN": 1.66}, {"member": "a dangling bond on Si, backed by two Si and one O, 0.5 Å into the Si from interface 4, the lower (001) face of Si under SiO₂ (at H118)", "HSE06": 2.56, "HISS": 3.02, "r²SCAN": 2.25}, {"member": "a dangling bond on Si, backed by two Si and one O, 0.6 Å into the Si from interface 1, the upper (001) face of Si under SiO₂ (at H104)", "HSE06": 2.49, "HISS": 2.92, "r²SCAN": 2.18}], "agreement": {"margin": 0.05, "all methods": {"on_each_member's_sign": {"agree": 4, "disagree": 0}, "on_each_pair's_order": {"agree": 5, "disagree": 0, "too_close_to_tell": 1}}, "HISS against HSE06": {"on_each_member's_sign": {"agree": 4, "disagree": 0}, "on_each_pair's_order": {"agree": 5, "disagree": 0, "too_close_to_tell": 1}, "mean_difference": 0.43, "mean_absolute_difference_as_percent_of_the_mean_size": 19.1, "mean_absolute_difference_in_changes_between_members_as_percent_of_their_mean_size": 7.1}, "r²SCAN against HSE06": {"on_each_member's_sign": {"agree": 4, "disagree": 0}, "on_each_pair's_order": {"agree": 5, "disagree": 0, "too_close_to_tell": 1}, "mean_difference": -0.31, "mean_absolute_difference_as_percent_of_the_mean_size": 13.8, "mean_absolute_difference_in_changes_between_members_as_percent_of_their_mean_size": 2.7}}}]}